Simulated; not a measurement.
{"series": "Layers of Ni*, on the faces of conductors", "what_changes": "the face", "about": "These values are gathered from the members' own records, and the series may have further members that aren't given here. A pair of members is compared in the methods that have both. The methods disagree on it if two put it in opposite orders, each by more than any stated margin, and it's otherwise too close to tell if one is within that margin. Signs are counted likewise. A percentage is null where the mean size is within the margin. Agreement between methods doesn't show that they're right.", "quantities": [{"quantity": "the rise in the mean energy of a copy from a lone one to 5 a nm², with the layer's energy taken as linear between the calculated counts, in eV", "methods_and_checks": ["Plane-wave PAW DFT. rev-vdW-DF2 made the structures and vibrations, from starts that learned potentials proposed, and r²SCAN+rVV10, optB88-vdW and RPBE are single points on those structures. optB88-vdW is close kin to rev-vdW-DF2, so their agreement shows little. RPBE has no dispersion, so it binds large fragments too weakly, to the slab and to each other. A star marks what is adsorbed. Energies are electronic, with no zero-point energy unless they say so. PET-MAD ran with D3 dispersion. Each layer is the lowest that was found with every copy whole and touching the slab, and with no atom of the slab over about 1.8 Å from its site. It has to repeat with the cell, so an order that doesn't fit is missed. Copies may not come within bonding distance, of about 1.25 single bonds, except by metal, Si or B atoms, or as bare P. Nothing here tests a layer against breaking up, or against a compound of the film. Against the 7 densest layers seen in vacuum on Ru and Rh, the mean absolute error was 0.10 of a layer (17% of the mean size) in rev-vdW-DF2, 0.14 (23%) in r²SCAN+rVV10, 0.10 (17%) in optB88-vdW and 0.08 (14%) in RPBE. Ours end where one more molecule binds by under 30 kT, partly at assumed temperatures, and Cl's and Br's were 56% and 31% too dense in rev-vdW-DF2, though slow sticking may limit the measured ones. Against 2 measured falls of binding with coverage on Ru, the mean absolute error was 0.18 eV (41% of the mean size) in rev-vdW-DF2, 0.15 (34%) in r²SCAN+rVV10, 0.18 (40%) in optB88-vdW and 0.07 (16%) in RPBE. So rev-vdW-DF2 met our pass mark (20% in the layers, and 0.2 eV and 50% in the falls). No measured case was of a large ligand, or on Mo or a compound."], "members": [{"member": "Ni(111)", "rev-vdW-DF2": -0.46, "r²SCAN+rVV10": -0.52, "optB88-vdW": -0.44, "RPBE": -0.41}, {"member": "NiAl(100)", "note": "Its own record lists doubts.", "rev-vdW-DF2": -0.16, "r²SCAN+rVV10": -0.19, "optB88-vdW": -0.12, "RPBE": -0.12}, {"member": "NiAl(110)", "note": "Its own record lists doubts.", "rev-vdW-DF2": -0.37, "r²SCAN+rVV10": -0.43, "optB88-vdW": -0.36, "RPBE": -0.37}, {"member": "NiSi(010)", "note": "It includes a rebuilding of the face, and so isn't only the copies' effect on each other.", "rev-vdW-DF2": 0.04, "r²SCAN+rVV10": 0.08, "optB88-vdW": 0.01, "RPBE": 0.01}, {"member": "NiSi(111)", "note": "Its own record lists doubts.", "rev-vdW-DF2": 0.18, "r²SCAN+rVV10": 0.2, "optB88-vdW": 0.17, "RPBE": 0.2}, {"member": "NiSi₂(111)", "note": "Its own record lists doubts.", "rev-vdW-DF2": 0.07, "r²SCAN+rVV10": 0.11, "optB88-vdW": 0.06, "RPBE": 0.12}, {"member": "Ni₂Al₃(10-11)", "note": "Its own record lists doubts.", "rev-vdW-DF2": -0.12, "r²SCAN+rVV10": -0.16, "optB88-vdW": -0.09, "RPBE": -0.11}, {"member": "δ-Ni₂Si(100)", "note": "Its own record lists doubts.", "rev-vdW-DF2": 0.08, "r²SCAN+rVV10": 0.07, "optB88-vdW": 0.12, "RPBE": 0.14}], "agreement": {"margin": 0.03, "all methods but RPBE": {"on_each_member's_sign": {"agree": 7, "disagree": 0, "too_close_to_tell": 1}, "on_each_pair's_order": {"agree": 24, "disagree": 1, "too_close_to_tell": 3}}, "all methods": {"on_each_member's_sign": {"agree": 7, "disagree": 0, "too_close_to_tell": 1}, "on_each_pair's_order": {"agree": 24, "disagree": 1, "too_close_to_tell": 3}}, "r²SCAN+rVV10 against rev-vdW-DF2": {"on_each_member's_sign": {"agree": 8, "disagree": 0}, "on_each_pair's_order": {"agree": 24, "disagree": 0, "too_close_to_tell": 4}, "mean_difference": -0.0125, "mean_absolute_difference_as_percent_of_the_mean_size": 20.3, "mean_absolute_difference_in_changes_between_members_as_percent_of_their_mean_size": 18.5}, "optB88-vdW against rev-vdW-DF2": {"on_each_member's_sign": {"agree": 7, "disagree": 0, "too_close_to_tell": 1}, "on_each_pair's_order": {"agree": 25, "disagree": 0, "too_close_to_tell": 3}, "mean_difference": 0.0113, "mean_absolute_difference_as_percent_of_the_mean_size": 12.8, "mean_absolute_difference_in_changes_between_members_as_percent_of_their_mean_size": 11.5}, "RPBE against rev-vdW-DF2": {"on_each_member's_sign": {"agree": 7, "disagree": 0, "too_close_to_tell": 1}, "on_each_pair's_order": {"agree": 25, "disagree": 0, "too_close_to_tell": 3}, "mean_difference": 0.025, "mean_absolute_difference_as_percent_of_the_mean_size": 17.6, "mean_absolute_difference_in_changes_between_members_as_percent_of_their_mean_size": 13.5}}}]}